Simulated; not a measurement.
{"formula": "K4LiPu3O8", "space_group": "C2/m", "property": "electric field gradients and quadrupole couplings", "method": {"name": "r²SCAN+U (U = 1 eV on Pu)", "program": "dft", "known_error": "In our tests on 74 crystals, none a known magnet or with a U, 83 quadrupole couplings lay typically 10% from the measured ones, but small ones can be far off, and in four salts with nearly degenerate d orbitals Fe's Mössbauer splittings were mostly 1.6 to 3 times too large."}, "notes": ["The gradients are for atoms at rest. Vzz is the tensor's principal value of largest size. A coupling is the size of eQVzz/h, for the isotope's tabulated quadrupole moment Q (Stone, IAEA, INDC(NDS)-0833, 2021). A site's number counts its element's sites in the structure's order.", "Spin–orbit coupling is left out, which can move the gradients at and beside Pu. In our tests it moved some heavy elements' by next to nothing, and Bi's in Bi₂Se₃ by over half.", "The gradients are those of the magnetic state, whose order, uneven filling of the orbitals or slight distortion can give a site a gradient or an asymmetry that the structure's symmetry forbids. Where it makes a site's atoms differ, the largest is given. An NQR line leaves out the hyperfine field of that order, which would split it.", "The remaining notes are on the crystal's structure and ground state.", "r²SCAN+U can choose the wrong magnetic order, or give one to a crystal that really has none.", "With a U, an order of the f orbitals can distort a crystal far more than it really does."], "caution": "Some of these results are doubtful; see the notes after them.", "structure": {"cell": {"a": 12.153, "b": 7.009, "c": 7.374, "beta": 123.27}, "sites": [["K", "2a", 0, 0, 0], ["K", "2b", 0, 0.5, 0], ["K", "4e", 0.25, 0.25, 0], ["Li", "2c", 0, 0, 0.5], ["Pu", "2d", 0, 0.5, 0.5], ["Pu", "4f", 0.25, 0.25, 0.5], ["O", "4i", 0.2399, 0, 0.6872], ["O", "4i", 0.2705, 0, 0.3063], ["O", "8j", 0.0232, 0.2714, 0.3121]], "relaxed_in": "r²SCAN+U (U = 1 eV on Pu)", "starting_structure": "a calculated one from the Alexandria database"}, "values": {"sites": {"K1": {"Vzz_1e21_V_per_m2": -2.9, "asymmetry": 0.02, "isotope": "39K", "quadrupole_coupling_size_MHz": 4.23, "highest_NQR_line_MHz": 2.12}, "K2": {"Vzz_1e21_V_per_m2": -4.78, "asymmetry": 0.09, "isotope": "39K", "quadrupole_coupling_size_MHz": 6.97, "highest_NQR_line_MHz": 3.49}, "K3": {"Vzz_1e21_V_per_m2": -3.37, "asymmetry": 0.13, "isotope": "39K", "quadrupole_coupling_size_MHz": 4.91, "highest_NQR_line_MHz": 2.46}, "Li": {"Vzz_1e21_V_per_m2": 0.09, "asymmetry": 0.07, "Vzz_axis": "at 67° to its shortest bond (to O)", "isotope": "7Li", "quadrupole_coupling_size_MHz": 0.09, "highest_NQR_line_MHz": 0.045}, "Pu1": {"Vzz_1e21_V_per_m2": null}, "Pu2": {"Vzz_1e21_V_per_m2": null}, "O1": {"Vzz_1e21_V_per_m2": 0.88, "asymmetry": 0.61, "isotope": "17O", "quadrupole_coupling_size_MHz": 0.544, "highest_NQR_line_MHz": 0.153}, "O2": {"Vzz_1e21_V_per_m2": 0.73, "asymmetry": 0.33, "isotope": "17O", "quadrupole_coupling_size_MHz": 0.451, "highest_NQR_line_MHz": 0.133}, "O3": {"Vzz_1e21_V_per_m2": 1.43, "asymmetry": 0.37, "isotope": "17O", "quadrupole_coupling_size_MHz": 0.884, "highest_NQR_line_MHz": 0.259}}}, "ground_state": {"method": "r²SCAN+U", "program": "dft", "energy_above_hull_meV_per_atom": 48, "magnetic_order": "ferrimagnetic", "kind_of_order_is_decided_in_this_method": false}, "notes_on_the_results": {"notes": ["In 10²¹ V/m², Vzz comes out as +49.4 (asymmetry 0.67) at Pu1 and +47.1 (asymmetry 0.23) at Pu2. That isn't given as a value, since the f shell may be partly filled, and this calculation can't be relied on for which of its orbitals are filled.", "At K1, K2, K3, O1, O2 and O3, a coarser mesh of k-points may change the gradient by up to a quarter, or by 0.04 × 10²¹ V/m² where it is small.", "The remaining notes are on the crystal's structure and ground state.", "The crystal's structure is within 0.1 Å of space group R-3m.", "The crystal's relaxation began in space group R-3m with 16 atoms in the primitive cell, and didn't keep that symmetry.", "The ground state's moments on plutonium are the spins alone, without the orbital moments that spin–orbit coupling brings. The real moments on plutonium, and their order, may be quite different, or they may vanish.", "The magnetic order is undecided, since the lowest states are too close to rank with confidence.", "Against the structure on which the magnetic orders were first compared, the lowest one's relaxation shifts atoms by up to 0.05 Å.", "The electrons with a U may settle in several states, and this is the lowest that a search found in this cell.", "The ground state's Fermi level lies about 0.2 eV above a gap of about 0.8 eV, with 1 electron between them for every 16 atoms.", "The crystal comes out as a metal with its U, which suits insulators: a U favours moments, and an order of charges or orbitals that would open a gap can be missed."]}, "run_times": {"this_property": ["r²SCAN+U single point with electric field gradients, 2 runs (16 atoms, spin-polarised): 94 s (7×7×7 k-mesh) and 2.7 min (700 k-points) on 16 vCPUs (Intel Xeon)."]}}